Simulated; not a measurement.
{"formula": "Hf3Zr3PtBi2", "space_group": "P-62m", "property": "plasma frequency and Fermi velocity", "method": {"name": "r²SCAN", "program": "The DFT code and BoltzTraP2 26.3.1", "known_error": "In our tests on 28 metals, its plasma frequencies missed the measured ones by 13% in the median and were mostly too high, most of all in the magnets Fe and FeSn, at 1.7 and 2.6 times the measured."}, "notes": ["BoltzTraP2 interpolated the bands from 247 irreducible k-points. The sums over the Fermi surface are at 300 K, without spin–orbit coupling. The plasma frequency is Drude's, unscreened. All electrons are taken to have one mean free path λ, which isn't calculated. Correlations that make electrons heavier are left out."], "caution": "Some of these results are doubtful; see the notes after them.", "structure": {"cell": {"a": 7.893, "c": 3.73}, "sites": [["Hf", "3f", 0.2446, 0, 0], ["Zr", "3g", 0.5998, 0, 0.5], ["Pt", "1b", 0, 0, 0.5], ["Bi", "2c", "1/3", "2/3", 0]], "relaxed_in": "r²SCAN", "starting_structure": "a calculated one from the Open Quantum Materials Database"}, "values": {"plasma_frequency_eV": 3.25, "rms_fermi_velocity_1e5_m_per_s": 4.04, "resistivity_times_mean_free_path_1e-16_ohm_m2": 19.2, "lowest_plasma_frequency_eV": 1.52, "highest_plasma_frequency_eV": 5.21, "resistivity_times_mean_free_path_along_best_axis_1e-16_ohm_m2": 7.49, "resistivity_times_mean_free_path_along_worst_axis_1e-16_ohm_m2": 88.3}, "ground_state": {"method": "r²SCAN", "program": "dft", "energy_above_hull_meV_per_atom": 0, "magnetic_order": "none"}, "notes_on_the_results": {"notes": ["The plasma frequency is 1.52 eV in the ab plane and 5.21 along c, with a root mean square of 3.25. On their own k-mesh, these sums have 0.55 states per eV and atom at the Fermi level.", "The resistivity times λ is 88.3 × 10⁻¹⁶ Ω m² in the ab plane and 7.49 along c, with a harmonic mean of 19.2.", "Its free electrons move almost only along one direction. Such a metal often opens a gap by a Peierls distortion, which needs a larger cell or less symmetry than the relaxation allows."]}, "run_times": {"this_property": ["r²SCAN single point with band energies (9 atoms, 275 k-points, bands at 49 k-points): 35 s on 4 vCPUs (AMD EPYC).", "r²SCAN single point with band energies, 4 runs (9 atoms, 275 k-points): from 14 s (bands at 120 k-points) to 41 s (bands at 320 k-points) on 16 vCPUs (AMD EPYC), summing to 1.9 min.", "BoltzTraP2, band interpolation and Boltzmann transport, 3 runs (9 atoms, 8 bands): from 2 s (49 irreducible k-points) to 4 s (247 irreducible k-points) on 4 vCPUs (AMD EPYC), summing to 9 s.", "Together these used 34 vCPU-minutes."]}}